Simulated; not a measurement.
{"property": "how strain changes a hop's barrier", "host": "orthorhombic Si2N2O", "formula": "Si2N2O", "defect": "an interstitial Hf", "symbol": "Hf_i", "method": "Plane-wave PAW DFT, in a supercell of 160 sites with one k-point away from Γ, Gaussian smearing of 0.01 eV and no symmetry, at 0 K and without vibrations, dispersion or spin–orbit coupling. The starts are the lowest form and the highest saddle of the lowest path for long-range travel that a search with elastic bands had found in r²SCAN, without strain and with an older build. r²SCAN relaxed the atoms to 0.005 eV/Å without strain, and to 0.01 at each strain of the series. The saddle, to twice those forces, came from a minimum-mode search that tested its curvature and order once but not its ends, and was mostly followed by relaxations across that mode and our own Newton steps along it. HSE06 and PBEsol each moved the atoms again, without strain. Each method has its own lattice and elastic constants, and its cutoff's middle is 570 eV in r²SCAN, 510 eV in HSE06 and 510 eV in PBEsol. Each relaxed cell was searched for lower electronic states, with an open shell's net spin held. A strained one starts from the unstrained structure and magnetic order, so another form may come lower under strain. Dipoles come from the stress less the perfect supercell's, averaged over the defect's own symmetry. Charged formation energies have Kumagai and Oba's correction, with r²SCAN's static permittivity and its slope in the strain. Their dipoles take the band edge's own slope, in place of the program's estimated offset. A barrier is a plain difference of energies.", "known_error": "This kind missed its check against measurements. The main methods missed five measured migration volumes, all small, by 93% of their mean size on average. Only one was in a host with a gap, germanium, where r²SCAN has the right sign but over twice the size. No saddle's anisotropy was checked. A migration volume can depend on the supercell's size, mostly in oxides and Ge. In r²SCAN a larger supercell changed 13 of 77 migration volumes by over 10% and 0.5 Å³, with a median of 19% among those. Ten of them were among the 32 in oxides, and two among the five in Ge.", "definitions": "Strain and stress are positive in tension. The conventional cell's a lies along x and its b in the plane of x and y, and tensors are listed as xx, yy, zz, yz, xz and xy. The elastic dipole is minus the formation energy's slope in the strain, with the atoms' chemical potentials fixed. The relaxation volume is that energy's slope in the pressure, where 1 Å³ is 6.24 meV/GPa. It's the crystal's change of volume at a fixed number of sites. An atom's listed neighbours are only its nearest, and may leave out bonds that are over about a tenth longer. A charged defect's values depend on where its electrons go, and have the Fermi level tied to the valence band's top unless they name the conduction band. Where a strain splits either edge, dipoles and slopes take its mean. The barrier is the saddle's energy over the lowest form's, which needn't lie beside it, and leaves out the defect's formation. The migration dipole is the saddle's less the mean over the lowest form's orientations, and a positive migration volume means that pressure raises the barrier. Under biaxial strain the crystal is a film on the named plane with a free face, and under uniaxial stress a bar along the named direction with free sides, both by linear elasticity.", "notes": ["This charge needn't be the stable one at a given Fermi level.", "Without strain, one such path runs only along one line, or any equivalent one, and the search found none as low that spreads further.", "All the methods share a supercell and k-point that needn't have the host's symmetry. Where an unpaired electron has nearly equal orbitals to choose from, that can pick one or turn the dipole."], "host_crystal": {"space_group": "Cmc2_1", "a_b_c_Å": {"r²SCAN": [8.885, 5.501, 4.856], "HSE06": [8.887, 5.506, 4.857], "PBEsol": [8.92, 5.517, 4.864]}, "volume_per_atom_Å3": {"r²SCAN": 11.87, "HSE06": 11.88, "PBEsol": 11.97}, "bulk_modulus_GPa": {"r²SCAN": 134, "HSE06": 143, "PBEsol": 123}, "elastic_constants_in_r²SCAN_GPa": {"C11": 322, "C12": 78, "C13": 51, "C22": 245, "C23": 31, "C33": 338, "C44": 144, "C55": 64, "C66": 79}, "band_gap_eV": {"r²SCAN": 5.63, "HSE06": 6.59, "PBEsol": 4.95}, "gap_under_pressure_meV_per_GPa": {"r²SCAN": 66.4, "HSE06": 57.8, "PBEsol": 64.8}}, "lowest_form": {"charge": 2, "net_spin_μB": 2, "structure_in_r²SCAN": {"point_group_within_0.04_Å": "m", "in_words": "One Hf lies between the sites, with 2 O at 2.12 to 2.26 Å, 4 N at 2.45 to 2.52 Å, 2 Si at 2.85 to 2.86 Å and 4 Si at 3.01 to 3.03 Å. The largest moments, in μB, are 1.36 on Hf.", "nearest_atoms_Å": ["Hf 0.00 0.00 0.00", "O 0.00 2.02 0.62", "O 0.00 -1.29 -1.85", "N -1.84 -1.62 0.02", "N 1.84 -1.62 0.02", "N -2.31 1.01 0.00", "N 2.31 1.01 0.00", "Si -1.63 -1.58 -1.72", "Si 1.64 -1.58 -1.73", "Si 1.63 2.40 0.82", "Si -1.64 2.40 0.82", "Si -2.88 -0.44 0.81", "Si 2.88 -0.44 0.81"]}, "Bader_charges_and_volumes_in_r²SCAN": "Hf +1.58 e and 18.3 Å³; the perfect host's N -2.41 e and 17.5 Å³; the perfect host's O -1.70 e and 17.9 Å³; the perfect host's Si +3.26 e and 3.0 Å³", "elastic_dipole_eV": {"r²SCAN": [-6.5, 4.0, 4.9, 3.7, 0.0, 0.0], "HSE06": [-6.6, 4.2, 5.1, 3.6, 0.0, 0.0], "PBEsol": [-8.4, 1.9, 4.3, 3.3, 0.0, 0.0]}, "relaxation_volume_Å3": {"r²SCAN": 1.9, "HSE06": 1.9, "PBEsol": -0.1}, "relaxation_volume_with_the_Fermi_level_at_the_conduction_band_Å3": {"r²SCAN": 23.2, "HSE06": 20.5, "PBEsol": 20.7}}, "saddle": {"charge": 2, "net_spin_μB": 2, "structure_in_r²SCAN": {"point_group_within_0.04_Å": "m", "in_words": "One Hf lies between the sites, with 2 O at 2.10 to 2.22 Å, 2 N at 2.40 Å and 4 Si at 2.85 to 2.94 Å. The largest moments, in μB, are 1.33 on Hf.", "nearest_atoms_Å": ["Hf 0.00 0.00 0.00", "O 0.00 -1.71 1.22", "O -0.01 1.79 -1.32", "N -2.27 -0.53 0.61", "N 2.27 -0.53 0.61", "Si 1.63 2.09 -1.05", "Si -1.64 2.09 -1.05", "Si -1.65 -1.93 1.46", "Si 1.65 -1.94 1.47"]}, "Bader_charges_and_volumes_in_r²SCAN": "Hf +1.61 e and 18.5 Å³", "elastic_dipole_eV": {"r²SCAN": [-2.5, 10.2, 3.5, -3.1, 0.0, 0.0], "HSE06": [-2.3, 11.1, 4.1, -3.2, 0.0, 0.0], "PBEsol": [-4.2, 8.5, 3.1, -2.7, 0.0, 0.0]}, "relaxation_volume_Å3": {"r²SCAN": 5.7, "HSE06": 6.0, "PBEsol": 4.4}, "relaxation_volume_with_the_Fermi_level_at_the_conduction_band_Å3": {"r²SCAN": 27.0, "HSE06": 24.5, "PBEsol": 25.2}}, "hop": {"largest_moves_between_its_ends": "Hf by (0.0, 1.5, 1.6) Å", "barrier_eV": {"r²SCAN": 1.24, "HSE06": 1.27, "PBEsol": 1.23}, "migration_dipole_eV": {"r²SCAN": [4.0, 6.2, -1.5, -3.1, 0.0, 0.0], "HSE06": [4.3, 6.9, -1.0, -3.2, 0.0, 0.0], "PBEsol": [4.2, 6.5, -1.2, -2.7, 0.0, 0.0]}, "migration_volume_Å3": {"r²SCAN": 3.8, "HSE06": 4.0, "PBEsol": 4.4}, "slopes_of_the_barrier": {"meV_per_%_of_biaxial_strain": {"(0 0 1)": {"r²SCAN": -105, "HSE06": -115, "PBEsol": -110}}, "meV_per_%_of_strain_under_uniaxial_stress": {"[1 0 0]": {"r²SCAN": -23, "HSE06": -22, "PBEsol": -24}}}, "classical_rates_with_an_assumed_prefactor_of_1e13_per_s": {"at_400_°C": {"log10_of_hops_per_s": {"r²SCAN": 3.7, "HSE06": 3.5, "PBEsol": 3.8}, "factor_at_1_GPa_of_pressure": {"r²SCAN": 0.66, "HSE06": 0.65, "PBEsol": 0.62}, "range_of_the_methods_in_decades": 0.3}}}, "agreement_of_the_methods": "Each of the defect's volumes and slopes has 3 methods. Of the 7 that aren't close to zero, they differ on the sign of 1 (the volume of the lowest form), and their range is a median 12% of the largest size.", "series_in_r²SCAN": {"hydrostatic_pressure": {"volume_change_%": [-1.5, 0.0, 1.5], "pressure_GPa": [1.95, 0.0, -2.08], "lowest_form": {"mean_distance_from_Hf_to_its_2_nearest_O_Å": [2.179, 2.187, 2.194]}, "saddle": {"mean_distance_from_Hf_to_its_2_nearest_O_Å": [2.154, 2.158, 2.164]}, "barrier_eV": [1.281, 1.238, 1.187]}, "biaxial_strain_on_(0 0 1)": {"strain_%": [-2.0, -1.0, 0.0, 1.0, 2.0], "stress_GPa": [-6.44, -3.37, 0.0, 3.68, 7.53], "volume_change_per_unit_strain": 1.76, "lowest_form": {"mean_distance_from_Hf_to_its_2_nearest_O_Å": [2.163, 2.174, 2.187, 2.197, 2.207]}, "saddle": {"mean_distance_from_Hf_to_its_2_nearest_O_Å": [2.146, 2.152, 2.158, 2.128, 2.135]}, "barrier_eV": [1.433, 1.34, 1.238, 1.106, 0.977]}, "uniaxial_stress_along_[1 0 0]": {"strain_%": [-1.0, 0.0, 1.0], "stress_GPa": [-2.91, 0.0, 2.94], "volume_change_per_unit_strain": 0.57, "lowest_form": {"mean_distance_from_Hf_to_its_2_nearest_O_Å": [2.185, 2.187, 2.188]}, "saddle": {"mean_distance_from_Hf_to_its_2_nearest_O_Å": [2.157, 2.158, 2.159]}, "barrier_eV": [1.263, 1.238, 1.217]}}, "run_times": ["r²SCAN relaxation and search for lower states of the perfect supercell, in the DFT code (160 atoms): 101 s on 8 vCPUs (AMD EPYC).", "r²SCAN relaxation and search for lower states, in the DFT code (161 atoms): 270 s on 8 vCPUs (AMD EPYC 9755).", "r²SCAN relaxations and searches for lower states under strain of the perfect supercell, in the DFT code, 3 runs (160 atoms): 156 to 574 s each on 8 vCPUs (AMD EPYC).", "r²SCAN relaxations and searches for lower states under strain, in the DFT code (161 atoms): 1,584 s on 8 vCPUs (Intel Xeon).", "r²SCAN saddle search and search for lower states, in the DFT code (161 atoms): 2,327 s on 8 vCPUs (AMD EPYC 9755).", "r²SCAN saddle searches and searches for lower states under strain, in the DFT code (161 atoms): 7,602 s on 8 vCPUs (AMD EPYC 9755).", "HSE06 relaxation and search for lower states of the perfect supercell, in the DFT code (160 atoms): 24 s on one H200.", "HSE06 relaxation and search for lower states, in the DFT code (161 atoms): 32 s on one H100.", "HSE06 saddle search and search for lower states, in the DFT code (161 atoms): 334 s on one H100.", "PBEsol relaxation and search for lower states of the perfect supercell, in the DFT code (160 atoms): 53 s on 8 vCPUs (AMD EPYC).", "PBEsol relaxation and search for lower states, in the DFT code (161 atoms): 128 s on 8 vCPUs (AMD EPYC 9755).", "PBEsol saddle search and search for lower states, in the DFT code (161 atoms): 1,015 s on 8 vCPUs (Intel Xeon)."]}